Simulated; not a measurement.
{"material": "Fm-3m Cu(111) on P4/mcc TaTe₄(100)", "family": "joints between two conductors", "design": {"substrate": "TaTe4", "film": "Cu", "fit": 1}, "method": "One abrupt interface between two stoichiometric slabs in vacuum, at 0 K, with the film strained to the substrate. Indices are on the axes of each space group's standard setting. Each crystal was relaxed beforehand in r²SCAN+rVV10 in VASP. The learned potential PET-MAD ranked its faces and endings, and with D3 chose the arrangement, and but for magnetic metals and some other magnets set the film's thinning and inner displacements and each slab's far face, which DFT holds as they are. r²SCAN+rVV10 in our DFT code (PAW, 480 eV, dipole correction) relaxed up to 6 Å on each side of the interface, and the same atoms of each slab alone, for up to three pairs of endings. The values are those of the pair with the highest work of separation less the cost of its two cuts, which is the potential's less what the bare slabs gain in DFT.", "check_against_measurements": {"summary": "The works were compared with published values for 30 pairs. The 6 pairs of solid elements, whose values rest on estimated surface energies, were 0.27 J/m² off (root mean square), but the 24 of a metal on a carbide, nitride or boride, mostly measured as liquid drops and then raised by 28% (the median by which the solid metals' calculated surface energies exceed their liquids' measured surface tensions), were 1.3 J/m² too high on average, and their differences hardly beat predicting none (1.15 against 1.26 J/m²). The work functions of 41 faces, nearly all of elements, were 0.31 eV off, and 0.11 eV too low on average. Works between other compounds, and the distance, are unchecked. About a fifth of the library was added after this comparison: most of its magnets, ordered alloys and semimetals, every crystal of over 24 atoms, and those with Pr, Nd or a noble gas.", "properties": {"work of separation": {"bar": "missed, with an error in a change of 1.18 J/m², against a bar of 0.45 and 1.44 for predicting no change", "least_change_taken_as_resolved": "1.45 J/m²"}, "contact potential": {"bar": "missed, with an error in a change of 0.41 eV, against a bar of 0.30 and 0.82 for predicting no change", "least_change_taken_as_resolved": "0.45 eV"}}}, "warnings": ["Nothing tests how far the two crystals would react in time, or whether this interface could be grown. Other faces, endings or oxygen contents can give very different values."], "substrate": {"formula": "TaTe4", "space_group": "P4/mcc", "lattice_lengths_A": [6.552, 6.552, 6.866], "face": "(100)", "cells_in_the_ending": 1, "outer_planes_before_relaxing": "Te₂, Te₂ at 1.2 Å, Ta₂ at 2.1 Å", "on_the_relaxed_bare_face": "each element's outermost atom lies at a depth of 0.0 Å for Te and 2.2 Å for Ta", "bare_work_function_eV": 4.87}, "film": {"formula": "Cu", "space_group": "Fm-3m", "lattice_lengths_A": [3.569, 3.569, 3.569], "face": "(111)", "cells_in_the_ending": 1, "outer_planes_before_relaxing": "Cu, Cu at 2.1 Å", "note": "The lattice lengths are the unstrained crystal's, and the bare levels the strained film's.", "bare_work_function_eV": 4.98}, "fit": "17 cells of Cu(111) on 2 of TaTe₄(100), with [2-31] along [010], in 90.0 Å² and 142 atoms; the film is strained by −0.4% and −3.7% in the plane and +1.4% along its normal", "values": {"work_of_separation_J_per_m2": 1.21, "shortest_distance_across_A": 2.51, "contact_potential_eV": 0.11}, "standard_errors": {}, "definitions": {"work_of_separation_J_per_m2": "The energy to part the interface into two relaxed slabs, with the film still strained.", "shortest_distance_across_A": "The shortest distance between an atom of the substrate and one of the film.", "contact_potential_eV": "The film's work function less the substrate's, on the bare faces that join."}, "search": ["the learned potential PET-MAD, with D3's dispersion, relaxed 32 placings, and has a work of separation of 1.32 J/m² for this one", "TaTe₄ ends, before relaxing and in one cell of its face, in Te₂, Te₂ at 1.2 Å, Ta₂ at 2.1 Å"], "other_endings": [], "bonding": "shortest distance across 2.51 Å (Cu–Te, the film's atom first); contacts within 1.17 times their covalent radii and 0.7 Å of both atoms' shortest: Cu–Te 14.5 per nm² at 2.51–3.15 Å", "structure": {"cell_A": [[6.552, 0.0, 0.0], [0.0, 13.731, 0.0], [0.0, 0.0, 38.4]], "symbols": "Te Te Te Te Ta Ta Te Te Te Te Te Te Te Te Ta Ta Te Te Te Te Te Te Te Te Ta Ta Te Te Te Te Te Te Te Te Ta Ta Te Te Te Te Cu Cu Cu Cu Cu Cu Cu Cu Cu Cu Cu Cu Cu Cu Cu Cu Cu Cu Cu Cu Cu Cu Cu Cu Cu Cu Cu Cu Cu Cu Cu Cu Cu Cu Cu Cu Cu Cu Cu Cu Cu Cu Cu Cu Cu Cu Cu Cu Cu Cu Cu Cu Cu Cu Cu Cu Cu Cu Cu Cu Cu Cu Cu Cu Cu Cu Cu Cu Cu Cu Cu Cu Cu Cu Cu Cu Cu Cu Cu Cu Cu Cu Cu Cu Cu Cu Cu Cu Cu Cu Cu Cu Cu Cu Cu Cu Cu Cu Cu Cu Cu Cu", "substrate_atoms": 40, "positions_from_the_learned_potential_A": [[5.92, 0.0, 7.61], [0.63, 3.44, 7.61], [2.08, 0.0, 8.72], [4.46, 3.44, 8.72], [6.55, 5.16, 9.81], [6.55, 1.72, 9.82], [4.4, 0.01, 10.69], [2.15, 3.44, 10.69], [1.02, 0.0, 11.92], [5.52, 3.44, 11.92], [5.62, 13.73, 14.06], [0.95, 3.46, 14.05], [2.19, 0.03, 15.27], [4.38, 3.44, 15.27], [6.51, 5.15, 16.17], [0.01, 1.73, 16.16], [4.53, 13.72, 17.25], [2.05, 3.48, 17.25], [0.97, 0.08, 18.34], [5.61, 3.39, 18.34], [5.92, 6.87, 7.61], [0.63, 10.3, 7.61], [2.08, 6.87, 8.72], [4.46, 10.3, 8.72], [6.55, 12.02, 9.81], [6.55, 8.59, 9.82], [4.4, 6.87, 10.69], [2.15, 10.31, 10.69], [1.02, 6.87, 11.92], [5.52, 10.3, 11.92], [5.59, 6.89, 14.06], [0.97, 10.3, 14.06], [2.14, 6.87, 15.28], [4.42, 10.32, 15.28], [0.06, 12.04, 16.18], [0.0, 8.6, 16.18], [4.41, 6.89, 17.24], [2.16, 10.29, 17.24], [0.77, 6.86, 18.35], [5.78, 10.35, 18.35], [4.26, 6.5, 30.79], [5.17, 5.4, 28.73], [3.78, 5.12, 26.68], [4.32, 6.43, 24.62], [5.26, 5.32, 22.57], [3.89, 5.01, 20.5], [6.19, 8.11, 30.79], [0.55, 7.02, 28.73], [5.7, 6.74, 26.68], [6.24, 8.04, 24.63], [0.62, 6.92, 22.6], [5.79, 6.62, 20.48], [1.95, 7.31, 30.79], [2.86, 6.21, 28.73], [1.46, 5.93, 26.68], [2.01, 7.25, 24.61], [2.96, 6.14, 22.57], [1.6, 5.8, 20.58], [5.8, 10.54, 30.79], [0.16, 9.44, 28.73], [5.32, 9.16, 26.68], [5.85, 10.46, 24.64], [0.23, 9.35, 22.59], [5.36, 9.02, 20.58], [1.56, 9.73, 30.79], [2.48, 8.63, 28.73], [1.08, 8.35, 26.68], [1.63, 9.67, 24.61], [2.56, 8.56, 22.53], [1.17, 8.25, 20.56], [3.88, 8.92, 30.79], [4.79, 7.83, 28.73], [3.39, 7.54, 26.68], [3.93, 8.85, 24.62], [4.86, 7.73, 22.56], [3.48, 7.42, 20.44], [5.42, 12.96, 30.79], [6.33, 11.86, 28.73], [4.93, 11.58, 26.68], [5.46, 12.89, 24.62], [6.38, 11.76, 22.6], [4.94, 11.47, 20.56], [1.18, 12.15, 30.79], [2.09, 11.06, 28.73], [0.69, 10.77, 26.68], [1.23, 12.08, 24.63], [2.14, 10.98, 22.5], [0.75, 10.65, 20.48], [3.49, 11.35, 30.79], [4.4, 10.25, 28.73], [3.01, 9.97, 26.68], [3.54, 11.29, 24.6], [4.45, 10.16, 22.59], [3.05, 9.86, 20.39], [5.03, 1.65, 30.79], [5.94, 0.56, 28.73], [4.55, 0.27, 26.68], [5.07, 1.58, 24.62], [5.98, 0.49, 22.56], [4.59, 0.15, 20.36], [0.79, 0.85, 30.79], [1.7, 13.48, 28.73], [0.31, 13.2, 26.68], [0.84, 0.78, 24.61], [1.76, 13.4, 22.58], [0.3, 13.06, 20.63], [3.1, 0.04, 30.79], [4.02, 12.67, 28.73], [2.62, 12.39, 26.68], [3.16, 13.71, 24.61], [4.07, 12.61, 22.52], [2.65, 12.29, 20.47], [4.65, 4.08, 30.79], [5.56, 2.98, 28.73], [4.16, 2.7, 26.68], [4.7, 4.01, 24.62], [5.61, 2.88, 22.59], [4.22, 2.58, 20.48], [0.41, 3.27, 30.79], [1.32, 2.17, 28.73], [6.47, 1.89, 26.68], [0.46, 3.2, 24.62], [1.37, 2.1, 22.5], [6.54, 1.77, 20.44], [2.72, 2.46, 30.79], [3.63, 1.36, 28.73], [2.24, 1.08, 26.68], [2.77, 2.39, 24.59], [3.69, 1.28, 22.51], [2.32, 0.98, 20.48], [0.02, 5.69, 30.79], [0.93, 4.59, 28.73], [6.09, 4.31, 26.68], [0.08, 5.62, 24.64], [1.03, 4.51, 22.6], [6.23, 4.21, 20.63], [2.33, 4.88, 30.79], [3.25, 3.79, 28.73], [1.85, 3.5, 26.68], [2.4, 4.82, 24.62], [3.31, 3.7, 22.52], [1.96, 3.4, 20.36]], "relaxed_positions_A": [[5.92, 0.0, 7.61], [0.63, 3.44, 7.61], [2.08, 0.0, 8.72], [4.46, 3.44, 8.72], [6.55, 5.16, 9.81], [6.55, 1.72, 9.82], [4.4, 0.01, 10.69], [2.15, 3.44, 10.69], [1.02, 0.0, 11.92], [5.52, 3.44, 11.92], [5.63, 13.74, 14.07], [0.92, 3.45, 14.07], [2.15, 0.02, 15.27], [4.4, 3.44, 15.27], [6.52, 5.16, 16.19], [0.01, 1.73, 16.18], [4.49, 13.73, 17.2], [2.07, 3.46, 17.2], [0.95, 0.06, 18.36], [5.61, 3.39, 18.36], [5.92, 6.87, 7.61], [0.63, 10.3, 7.61], [2.08, 6.87, 8.72], [4.46, 10.3, 8.72], [6.55, 12.02, 9.81], [6.55, 8.59, 9.82], [4.4, 6.87, 10.69], [2.15, 10.31, 10.69], [1.02, 6.87, 11.92], [5.52, 10.3, 11.92], [5.61, 6.88, 14.07], [0.94, 10.3, 14.07], [2.12, 6.87, 15.29], [4.44, 10.32, 15.28], [0.04, 12.03, 16.19], [0.0, 8.59, 16.19], [4.42, 6.89, 17.22], [2.14, 10.3, 17.21], [0.8, 6.86, 18.38], [5.76, 10.33, 18.37], [4.25, 6.51, 30.9], [5.17, 5.42, 28.84], [3.77, 5.13, 26.79], [4.32, 6.43, 24.7], [5.25, 5.31, 22.63], [3.88, 5.0, 20.54], [6.18, 8.13, 30.9], [0.54, 7.03, 28.84], [5.7, 6.75, 26.79], [6.24, 8.05, 24.72], [0.62, 6.92, 22.67], [5.78, 6.61, 20.53], [1.94, 7.32, 30.9], [2.85, 6.22, 28.84], [1.46, 5.94, 26.79], [2.01, 7.25, 24.7], [2.95, 6.13, 22.63], [1.59, 5.79, 20.62], [5.8, 10.55, 30.9], [0.16, 9.45, 28.84], [5.31, 9.17, 26.79], [5.85, 10.47, 24.72], [0.22, 9.35, 22.65], [5.36, 9.02, 20.62], [1.56, 9.74, 30.9], [2.47, 8.65, 28.84], [1.07, 8.36, 26.79], [1.62, 9.67, 24.69], [2.55, 8.55, 22.6], [1.16, 8.24, 20.61], [3.87, 8.94, 30.9], [4.78, 7.84, 28.84], [3.38, 7.56, 26.79], [3.93, 8.85, 24.7], [4.86, 7.73, 22.62], [3.48, 7.42, 20.5], [5.41, 12.97, 30.9], [6.32, 11.88, 28.84], [4.93, 11.59, 26.79], [5.46, 12.9, 24.7], [6.38, 11.76, 22.66], [4.95, 11.46, 20.6], [1.17, 12.17, 30.9], [2.08, 11.07, 28.84], [0.69, 10.79, 26.79], [1.23, 12.09, 24.71], [2.14, 10.97, 22.58], [0.75, 10.64, 20.52], [3.48, 11.36, 30.9], [4.4, 10.26, 28.84], [3.0, 9.98, 26.79], [3.54, 11.29, 24.69], [4.45, 10.16, 22.65], [3.05, 9.85, 20.48], [5.02, 1.67, 30.9], [5.94, 0.57, 28.84], [4.54, 0.29, 26.79], [5.07, 1.58, 24.71], [5.99, 0.48, 22.63], [4.59, 0.14, 20.45], [0.79, 0.86, 30.9], [1.7, 13.49, 28.84], [0.3, 13.21, 26.79], [0.84, 0.78, 24.7], [1.76, 13.4, 22.65], [0.32, 13.06, 20.67], [3.1, 0.05, 30.9], [4.01, 12.68, 28.84], [2.61, 12.4, 26.79], [3.16, 13.71, 24.69], [4.07, 12.6, 22.59], [2.66, 12.27, 20.53], [4.64, 4.09, 30.9], [5.55, 2.99, 28.84], [4.16, 2.71, 26.79], [4.69, 4.01, 24.7], [5.61, 2.87, 22.65], [4.22, 2.57, 20.52], [0.4, 3.28, 30.9], [1.31, 2.18, 28.84], [6.47, 1.9, 26.79], [0.46, 3.2, 24.7], [1.37, 2.09, 22.58], [6.54, 1.76, 20.51], [2.71, 2.47, 30.9], [3.63, 1.38, 28.84], [2.23, 1.09, 26.79], [2.77, 2.4, 24.67], [3.69, 1.28, 22.57], [2.31, 0.97, 20.52], [0.01, 5.7, 30.9], [0.93, 4.61, 28.84], [6.08, 4.33, 26.79], [0.08, 5.62, 24.72], [1.02, 4.5, 22.66], [6.21, 4.19, 20.67], [2.33, 4.9, 30.9], [3.24, 3.8, 28.84], [1.84, 3.52, 26.79], [2.4, 4.82, 24.7], [3.31, 3.7, 22.58], [1.94, 3.39, 20.44]], "largest_force_eV_per_A": 0.024}, "run_times": ["structure search with the learned potential PET-MAD and D3 (142 atoms): 237 s on 16 vCPUs (AMD EPYC).", "r²SCAN+rVV10 relaxation of a slab in our DFT code, 3 runs (40 to 142 atoms): 72 to 1,174 s each on 16 vCPUs (AMD EPYC, Intel Xeon).", "r²SCAN+rVV10 single point of a slab in our DFT code, 3 runs (40 to 142 atoms): 22 to 419 s each on 16 vCPUs (AMD EPYC)."]}